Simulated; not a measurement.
{"formula": "SrCa2SbN", "space_group": "P4/mmm", "property": "elastic stiffness", "method": {"name": "r²SCAN, from the stresses under strains of about 1% with the atoms relaxed, at 0 K", "program": "dft", "known_error": "In our tests of r²SCAN on semiconductors and insulators without moments, the bulk modulus was typically 6% from the measured one (167 crystals), and the shear modulus 4%, mostly too high (57)."}, "notes": ["The constants are the independent ones, in Voigt's notation, with x along a and y in the plane of a and b.", "The first three moduli are a polycrystal's, as Hill's means of Reuss's and Voigt's bounds, and they give the sound speeds and the Debye temperature. The hydrostatic bulk modulus is a single crystal's, in the limit of zero pressure. The minimum conductivity is Cahill's estimate of what vibrations alone would carry in the same solid fully disordered, at high temperature, and isn't the crystal's.", "An elastically stable crystal can still have unstable vibrations.", "The values leave out spin–orbit coupling."], "caution": "The crystal's structure or ground state is in some doubt; see the notes after the results.", "values": {"bulk_modulus_GPa": 57.8, "shear_modulus_GPa": 48.6, "young_modulus_GPa": 114, "poisson_ratio": 0.17, "elastically_stable": true, "elastic_constants_GPa": {"C11": 123, "C12": 34.1, "C13": 20.5, "C33": 125, "C44": 43.5, "C66": 59.6}, "density_g_per_cm3": 4.11, "hydrostatic_bulk_modulus_GPa": 57.7, "bulk_modulus_bounds_GPa": [57.7, 57.9], "shear_modulus_bounds_GPa": [48.2, 49.0], "universal_anisotropy_index": 0.09, "bulk_over_shear_modulus": 1.19, "young_moduli_along_x_y_z_GPa": [112, 112, 119], "linear_compressibilities_along_x_y_z_per_TPa": [5.56, 5.56, 6.19], "longitudinal_sound_speed_km_per_s": 5.46, "transverse_sound_speed_km_per_s": 3.44, "mean_sound_speed_km_per_s": 3.79, "debye_temperature_K": 388, "minimum_lattice_thermal_conductivity_W_per_m_K": 0.81}, "structure": {"cell": {"a": 4.885, "c": 5.142}, "sites": [["Sr", "1a", 0, 0, 0], ["Ca", "2e", 0, 0.5, 0.5], ["Sb", "1c", 0.5, 0.5, 0], ["N", "1b", 0, 0, 0.5]], "relaxed_in": "r²SCAN", "starting_structure": "a calculated one from the Alexandria database"}, "ground_state": {"method": "r²SCAN", "program": "dft", "energy_above_hull_meV_per_atom": 21, "magnetic_order": "none"}, "notes_on_the_results": {"notes": ["The remaining notes are on the crystal's structure and ground state.", "Without spin–orbit coupling, a narrow gap in r²SCAN of a compound of Sb, Te, Hg or Tl can be too wide as well as too narrow."]}, "run_times": {"this_property": ["r²SCAN relaxation in a fixed cell for the elastic constants, 2 runs (5 atoms, 400 k-points, 1 step): 8 to 10 s each on 16 vCPUs (AMD EPYC).", "r²SCAN relaxation in a fixed cell for the elastic constants, 2 runs (5 atoms, 400 k-points, 1 step): 10 to 12 s each on 4 vCPUs (AMD EPYC).", "Together these used 6.3 vCPU-minutes."]}}